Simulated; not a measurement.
{"formula": "YZnNpO6", "space_group": "P-31c", "property": "spin–orbit splittings at the band edges", "method": {"name": "r²SCAN with spin–orbit coupling", "program": "dft", "known_error": "In our tests on 11 semiconductors with no atom heavier than tellurium, r²SCAN's split-off energies were typically 5% under the measured ones (in Carrier and Wei, arXiv:cond-mat/0403409), while its gaps are usually too narrow, and its spin splittings have had only one test against measurement (Sakano et al., arXiv:1205.3005)."}, "notes": ["The bands, and so the gap, were made self-consistent with spin–orbit coupling, with no atom moved.", "The crystal has an inversion, which with time reversal keeps every level twofold, so no band's spins are split.", "Coordinates of k are in the reciprocal axes of the conventional cell.", "The remaining notes are on the crystal's structure and ground state.", "Where empty 5f levels set the gap, that in r²SCAN can be far narrower than a hybrid functional's, and we haven't tested it against measurement.", "With spin–orbit coupling a gap in r²SCAN is usually too narrow, so it needn't be nearer the real one than the gap without."], "values": {"r²SCAN_gap_without_the_coupling_eV": 1.1, "r²SCAN_gap_with_the_coupling_eV": 0.9, "valence_top_at": "near k = (0.33, 0.33, 0.1)", "conduction_bottom_at": "Γ", "valence_spin_splitting_meV": 0, "valence_spin_splitting_coefficient_α_eV_Å": 0, "conduction_spin_splitting_meV": 0, "conduction_spin_splitting_coefficient_α_eV_Å": 0}, "structure": {"cell": {"a": 5.301, "c": 9.853}, "sites": [["Y", "2b", 0, 0, 0], ["Zn", "2c", "1/3", "2/3", 0.25], ["Np", "2d", "2/3", "1/3", 0.25], ["O", "12i", 0.0128, 0.355, 0.6365]], "relaxed_in": "r²SCAN", "starting_structure": "a calculated one from the Alexandria database"}, "ground_state": {"method": "r²SCAN", "program": "dft", "energy_above_hull_meV_per_atom": 68, "magnetic_order": "none"}, "notes_on_the_results": {"notes": ["Without the coupling, neither edge is a threefold level that lies clear of the other bands, so no split-off energy is given."]}, "run_times": {"this_property": ["r²SCAN+SOC single point with band energies (18 atoms, 48 k-points, with a search for the band edges over many further k-points): 3.2 min on 16 vCPUs (Intel Xeon)."]}}